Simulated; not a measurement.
{"formula": "Lu(SeO3)F", "space_group": "P2_1/m", "property": "point defect", "of": {"defect": "F on O's site", "site": ["O", "2e", 0.0809, 0.25, 0.4732]}, "method": {"name": "HSE06 supercell at one k-point, with the atoms held where r²SCAN left them after a search in PBEsol, and corrected for its size", "program": "VASP 6.6.1, with our DFT code for the band gap and the permittivities, and pydefect 0.10.1 for the correction"}, "notes": ["Charges from +1 to −1 were calculated, in a supercell of 48 atoms whose images lie 9.5 Å apart. There, at one mean-value k-point, away from Γ, VASP relaxed twelve defect structures with PBEsol, and then, with r²SCAN, the best at each charge that the defect held. A relaxation stops, often at its first step in the second functional, once it is predicted to gain under 4 meV more in the first or 8 meV in the second, and that gain is counted. One that runs out of steps may have up to 50 meV left. The size correction (after Kumagai and Oba) uses a static permittivity of 4.9 to 10.1 by axis. Of two sites it is on the one that is lowest at a charge of +1, by 0.12 eV in PBEsol. Its other charges were started only there, and on another site its levels may differ.", "Only the nearest neighbours are listed, so longer bonds may be left out.", "The remaining notes are on the crystal's structure and ground state.", "The gap in r²SCAN is typically 20 to 30% too narrow, by our tests."], "caution": "Some of these results are doubtful; see the notes after them.", "structure": {"cell": {"a": 4.304, "b": 6.89, "c": 6.485, "beta": 95.08}, "sites": [["Lu", "2e", 0.0382, 0.25, 0.129], ["Se", "2e", 0.8181, 0.25, 0.6472], ["O", "2e", 0.0809, 0.25, 0.4732], ["O", "4f", 0.0499, 0.5725, 0.1796], ["F", "2e", 0.5372, 0.25, 0.1368]], "relaxed_in": "r²SCAN", "starting_structure": "a calculated one from the Materials Project"}, "values": {"host_band_gap_eV": 5.41, "stable_charges": [1, 0, -1], "transition_levels": [{"charges": "+1/0", "above_valence_band_eV": 2.36, "below_conduction_band_eV": 3.05}, {"charges": "0/-1", "above_valence_band_eV": 3.32, "below_conduction_band_eV": 2.09}]}, "ground_state": {"method": "r²SCAN", "program": "our DFT code", "energy_above_hull_meV_per_atom": 2, "magnetic_order": "none"}, "notes_on_the_results": {"notes": ["VASP then ran HSE06 on three of the defect's structures and on the perfect cell, with the atoms held. Those are the states that were stable in r²SCAN or might become so, and the hybrid hasn't tested any other charge. The valence-band top is the perfect cell's highest level, moved by r²SCAN's step from its k-point to the true top, and the gap of 5.4 eV is HSE06's by our DFT code.", "As the Fermi level rises through the gap, the defect's charge goes from +1 to 0, then −1. (+1/0) lies 2.36 eV above the valence-band top and 3.05 eV below the conduction-band bottom. (0/−1) lies 3.32 eV above the valence-band top and 2.09 eV below the conduction-band bottom.", "Counting from the valence-band top, the study from r²SCAN's energies, in the same gap, has (+1/0) at 2.24 eV; (0/−1) at 3.26 eV.", "At a charge of +1, it has 1 Se at 1.88 Å and 1 Lu at 2.32 Å, where O had 1 Se at 1.67 Å and 1 Lu at 2.22 Å. At a charge of 0, with one unpaired electron and 63% of the atoms' spin on one Se, it has 1 Lu at 2.08 Å and 1 Se at 2.53 Å, where O had 1 Se at 1.67 Å and 1 Lu at 2.22 Å, and lies 0.4 Å off the site. At a charge of −1, it has 1 Lu at 2.09 Å, where O had 1 Se at 1.67 Å and 1 Lu at 2.22 Å (of which 1 Se is now 3.24 Å away), and lies 1.2 Å off the site.", "HSE06 often makes so wide a gap too narrow, by a few tenths of an eV or, in the widest, by over 2 eV, so levels may lie further from one edge or both than is given, and one just inside the true gap may be missed.", "Another form of this crystal is 1 meV per atom lower, so this one may be unstable to a distortion that this supercell can't hold."], "on_the_method": {"known_error": "This sort of defect wasn't checked systematically, but donors' levels deeper than 0.1 eV were 0.3 eV from measured ones on average, and anion vacancies' 0.5 eV."}}, "run_times": {"this_property": ["Our DFT code, r²SCAN single point (12 atoms, 48 k-points): 7 s on 4 vCPUs (AMD EPYC).", "Our DFT code, HSE06 single point with band energies (12 atoms, 36 k-points, bands at 2 k-points): 46 s on 16 vCPUs (Intel Xeon).", "Our DFT code, r²SCAN single point with band energies (12 atoms, 112 k-points, bands at 4 k-points): 7 s on 4 vCPUs (AMD EPYC).", "Our DFT code, r²SCAN DFPT Γ-point phonons, permittivity and Born charges with their ground state (12 atoms, 48 k-points, further k-points of its own for the field's response): 30 s on 16 vCPUs (AMD EPYC).", "pydefect, finite-size charge corrections, 13 runs: 2 to 3 s each on 4 vCPUs, summing to 31 s.", "Its runs, timed or not, include those on the perfect crystal, and the semilocal search for the defect's structures."]}}